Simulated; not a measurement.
{"formula": "La3Co2Ni7", "space_group": "R-3m", "property": "altermagnetism and spin splitting", "method": {"name": "r²SCAN", "program": "dft", "known_error": "Its classing of a given order agreed with a second analysis for all 137 antiferromagnets in our tests, so it is as sure as the calculated order and structure."}, "notes": ["The remaining notes are on the crystal's structure and ground state.", "r²SCAN puts the magnetic metals Cr, Fe and Co too low in energy beside many of their compounds, so one that has been made can seem unstable, most of all where that element is among its competing phases.", "r²SCAN can give a metal moments that are too large, or that the real one lacks, and can choose the wrong order."], "caution": "The crystal's structure or ground state is in some doubt; see the notes after the results.", "values": {"is_altermagnet": false, "largest_spin_moment_within_a_sphere_μB": 1.72}, "structure": {"cell": {"a": 5.022, "c": 24.94}, "sites": [["La", "3a", 0, 0, 0], ["La", "6c", 0, 0, 0.1376], ["Co", "6c", 0, 0, 0.3326], ["Ni", "3b", 0, 0, 0.5], ["Ni", "18h", 0.1657, 0.8343, 0.4128]], "relaxed_in": "r²SCAN", "starting_structure": "a calculated one from the Alexandria database"}, "ground_state": {"method": "r²SCAN", "program": "dft", "energy_above_hull_meV_per_atom": 59, "magnetic_order": "antiferromagnetic", "kind_of_order_is_decided_in_this_method": false}, "notes_on_the_results": {"notes": ["In the calculated order, spins are parallel out to 7.67 Å, and opposed in all of the Co–Co pairs at 8.35 Å and in none at 8.70 Å. The real crystal's pattern can be another.", "It isn't an altermagnet, since a translation takes one spin's atoms to the other's, which makes the two spins' bands the same at every k-point. None of the orders that were searched is one.", "The remaining notes are on the crystal's structure and ground state.", "The magnetic order is undecided, since the lowest states are too close to rank with confidence."]}}